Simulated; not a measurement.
{"formula": "Eu3Sb4S9", "space_group": "Pnma", "property": "relaxed structure and ground state", "method": {"name": "r²SCAN+D3", "program": "dft", "in_general": "The crystal is relaxed with density functional theory in a plane-wave PAW code, using r²SCAN+D3, with spin. That is r²SCAN, a meta-GGA functional, with the D3(BJ) correction for dispersion forces. DFT starts from a learned potential's guess (PET-MAD or PET-OMat) where that lies near the starting structure, and from the starting structure too where the guess goes far. A few collinear magnetic orders are tried wherever a moment survives, and the relaxation keeps the starting symmetry unless such an order lowers it. All this is at 0 K, for perfectly ordered crystals, without zero-point energy, spin–orbit coupling or a Hubbard U. D3 adds an attraction between pairs of atoms, whose strength goes by their elements and their numbers of neighbours. It is used with Becke–Johnson damping and without its three-body term. D4 has one, but its pair terms differ too, since they depend on charges and have other fitted numbers. In the binding between layers, chains or molecules, that difference outweighed the triples in about half of 38 crystals that we compared. For some elements the pairs' strength can change abruptly with the number of neighbours, which put steps of up to 75 meV per atom in the energies of their measured crystals as we scaled the cells. Such steps turned up with Cr, Mn, Fe, Co, Ni, Ge, Mo, Tc, Ru, Pd, In, Sn, W, Re, Tl and Pb, though seldom with some of them.", "caveats": ["r²SCAN can make the volume of a compound of divalent Eu 5% too small. It also binds trivalent Eu too weakly, by about 0.6 eV for each Eu atom beyond its usual error, in our test against measurement.", "The ground state's runs didn't search the filling of the open d or f shell, so a state of lower energy, perhaps with a gap, may have been missed."]}, "notes": ["r²SCAN can make the volume of a compound of divalent Eu 5% too small. It also binds trivalent Eu too weakly, by about 0.6 eV for each Eu atom beyond its usual error, in our test against measurement."], "caution": "Some of these results are doubtful; see the notes after them.", "structure": {"cell": {"a": 16.245, "b": 3.985, "c": 23.623}, "sites": [["Eu", "4c", 0.0555, 0.25, 0.2327], ["Eu", "4c", 0.1217, 0.25, 0.0544], ["Eu", "4c", 0.3259, 0.25, 0.1763], ["Sb", "4c", 0.0917, 0.25, 0.8926], ["Sb", "4c", 0.1658, 0.25, 0.5048], ["Sb", "4c", 0.2571, 0.25, 0.8235], ["Sb", "4c", 0.4718, 0.25, 0.8952], ["S", "4c", 0.0393, 0.25, 0.6976], ["S", "4c", 0.138, 0.25, 0.346], ["S", "4c", 0.248, 0.25, 0.5917], ["S", "4c", 0.2545, 0.25, 0.9659], ["S", "4c", 0.2969, 0.25, 0.7242], ["S", "4c", 0.3681, 0.25, 0.3036], ["S", "4c", 0.4381, 0.25, 0.0706], ["S", "4c", 0.4369, 0.25, 0.4638], ["S", "4c", 0.4476, 0.25, 0.6373]], "relaxed_in": "r²SCAN+D3", "starting_structure": "a measured one from the Crystallography Open Database", "before_relaxation": {"space_group": "Pnma", "cell": {"a": 16.495, "b": 4.031, "c": 23.843}, "sites": [["Eu", "4c", 0.057, 0.25, 0.2335], ["Eu", "4c", 0.1222, 0.25, 0.0543], ["Eu", "4c", 0.3259, 0.25, 0.1731], ["Sb", "4c", 0.0879, 0.25, 0.8936], ["Sb", "4c", 0.1681, 0.25, 0.5052], ["Sb", "4c", 0.2542, 0.25, 0.8208], ["Sb", "4c", 0.4714, 0.25, 0.894], ["S", "4c", 0.0394, 0.25, 0.6956], ["S", "4c", 0.1372, 0.25, 0.3486], ["S", "4c", 0.2498, 0.25, 0.59], ["S", "4c", 0.2533, 0.25, 0.9647], ["S", "4c", 0.2971, 0.25, 0.7237], ["S", "4c", 0.3653, 0.25, 0.3006], ["S", "4c", 0.4369, 0.25, 0.0672], ["S", "4c", 0.4384, 0.25, 0.4635], ["S", "4c", 0.4481, 0.25, 0.6381]]}}, "values": {"volume_Å3_per_atom": 23.9, "density_g_per_cm3": 5.35, "formation_energy_eV_per_atom": -1.157, "band_gap_eV": 0.0, "magnetic_order": "ferromagnetic", "net_spin_moment_μB_per_formula_unit": 20.7, "largest_atomic_spin_moment_μB": 6.78}, "measured": ["Measured at an unlisted temperature: a = 16.495 Å, b = 4.031 Å and c = 23.843 Å (Lemoine et al., Acta Crystallographica B 37, 1281, 1981; COD 2107038). The relaxed volume is 3.5% smaller. In the measured cell, the relaxed fractional coordinates put every atom within 0.09 Å of its measured place."], "notes_on_the_results": {"notes": ["Relaxed Eu₃Sb₄S₉: space group Pnma, 64 atoms in the primitive cell, 23.90 Å³ per atom, 5.35 g/cm³", "Neighbours: Eu1, Eu2 and Eu3 have 8 S at 2.99 to 3.16 Å. Sb1 has 6 S (3 at 2.45 to 2.65 and 3 at 2.97 to 3.16 Å) and 1 Sb at 3.14 Å. Sb2 has 5 S (1 at 2.45, 2 at 2.55 and 2 at 3.04 Å). Sb3 has 5 S (1 at 2.43, 2 at 2.68 and 2 at 2.89 Å) and 1 Sb at 3.14 Å [1 more S at 3.37 Å]. Sb4 has 5 S (1 at 2.45, 2 at 2.60 and 2 at 2.92 Å). S1, S3, S5 and S9 have 1 Sb at 2.43 to 2.45 Å and 4 Eu at 3.00 to 3.12 Å. S2 has 4 Sb (2 at 2.68 and 2 at 2.92 Å) and 1 Eu at 2.99 Å. S4 has 3 Sb (2 at 2.55 and 1 at 3.16 Å, the nearest two 103° apart) and 1 Eu at 3.00 Å. S6 has 4 Sb (2 at 2.89 and 2 at 2.97 Å) and 2 Eu at 3.09 and 3.16 Å. S7 has 4 Sb (2 at 2.60 and 2 at 3.04 Å, the nearest two 100° apart) and 1 Eu at 3.09 Å. S8 has 2 Sb at 2.65 Å (98° apart) and 3 Eu (1 at 3.03 and 2 at 3.07 Å). The shortest Eu–Sb distance is 3.85 Å and Eu–Eu 3.99 Å.", "DFT ends in this structure both from the starting structure and from a learned potential's guess.", "Formation energy: −1.157 eV per atom, from distorted bcc Eu (space group Cmme, antiferromagnetic in r²SCAN+D3), rhombohedral Sb (space group R-3m) and orthorhombic S₈ (space group Fddd).", "Magnetism: undecided, since the lowest states are too close to rank with confidence. One has opposed spins and no net moment, and the results here are for another, which is ferromagnetic, with a net moment of 20.70 μB per formula unit (μ₀M = 0.631 T). The pairs that S bridges at over 140° are Eu–S–Eu at 5.87 to 6.08 Å (153 to 161°). The moments within atomic spheres, whose radii are about 0.4 of each atom's shortest bond and so grow with it, are Eu1 6.78, Eu2 6.78, Eu3 6.77, S1 −0.04, S3 −0.04, S5 −0.03, S9 −0.04 μB.", "This is the lowest state found from 55 collinear starts. On the structure relaxed from parallel spins, rougher runs with fewer k-points give the states these energies in meV per Eu, by the share of pairs that are opposed: parallel, 0; none of Eu1–Eu1 at 3.99 Å, none of Eu1–Eu3 at 4.30 Å, none of Eu1–Eu2 at 4.35 Å, all of Eu2–Eu2 at 5.12 Å, none of Eu1–Eu3 at 5.87 Å, none of Eu1–Eu2 at 5.90 Å and none of Eu2–Eu3 at 5.93 Å, +0.9; none of Eu1–Eu1 at 3.99 Å, half of Eu1–Eu3 at 4.30 Å, none of Eu1–Eu2 at 4.35 Å, half of Eu2–Eu2 at 5.12 Å, half of Eu1–Eu3 at 5.87 Å, none of Eu1–Eu2 at 5.90 Å and none of Eu2–Eu3 at 5.93 Å, +1.3; all of Eu1–Eu1 at 3.99 Å, none of Eu1–Eu3 at 4.30 Å, none of Eu1–Eu2 at 4.35 Å, half of Eu2–Eu2 at 5.12 Å, all of Eu1–Eu3 at 5.87 Å, all of Eu1–Eu2 at 5.90 Å and all of Eu2–Eu3 at 5.93 Å, +5.9. With the full k-points, and relaxed only where that promised a gain, the best other state lies 1.2 meV per Eu higher. The list leaves out further states, from +1.5 up.", "Band gap (r²SCAN+D3): none, as the valence and conduction bands overlap, by at least 0.33 eV. The density of states at the Fermi level, averaged over about 0.1 eV, is 0.62 per eV per atom. Its spin polarisation is 91%, in favour of the majority spin. But r²SCAN puts europium's filled 4f states too high, which often closes a gap, and makes what is said of the two spins unreliable. The electrons here nearly fill whole bands, so the real crystal may well be a semiconductor."], "on_the_method": {"caveats": ["The density of states at the Fermi level, averaged over about 0.1 eV, is 0.62 per eV per atom. Its spin polarisation is 91%, in favour of the majority spin. But r²SCAN puts europium's filled 4f states too high, which often closes a gap, and makes what is said of the two spins unreliable."]}}, "run_times": {"this_calculation": ["The learned potential PET-OMat, first guess at the structure, which DFT may not use (64 atoms): 12 s on 4 vCPUs (AMD EPYC).", "r²SCAN+D3 single point, 23 runs (spin-polarised): from 46 s (64 atoms, 8 k-points) to 18 min (128 atoms, 16 k-points, light settings) on 16 vCPUs, summing to 95 min.", "r²SCAN+D3 relaxation (64 atoms, 28 k-points, spin-polarised, 13 steps): 88 min on 16 vCPUs (AMD EPYC).", "r²SCAN+D3 relaxation (64 atoms, 10 k-points, spin-polarised, 7 steps): 3.8 min on 16 vCPUs (AMD EPYC).", "r²SCAN+D3 single point, 7 runs (64 atoms, spin-polarised): from 5.4 min to 30 min (both of those: 28 k-points, light settings) on 16 vCPUs, summing to 1.8 h.", "r²SCAN+D3 single point, 30 runs (64 atoms, 28 k-points, spin-polarised, light settings): 3.1 min to 6.5 h each on 32 vCPUs, summing to 60 h.", "r²SCAN+D3 single point, with its SCF unconverged, 32 runs (64 atoms, spin-polarised): from 17 min (28 k-points, light settings) to 5.1 h (84 k-points) on 16 vCPUs, summing to 28 h.", "r²SCAN+D3 single point, out of memory, 2 runs (64 atoms, 84 k-points, spin-polarised): 3 to 7 s each on 32 vCPUs (Intel Xeon).", "r²SCAN+D3 single point with band energies (64 atoms, 84 k-points, bands at 57 k-points, spin-polarised): 33 min on 16 vCPUs (AMD EPYC).", "s-dftd3, D3 dispersion energies at several volumes (64 atoms): 1 s on 4 vCPUs (Intel Xeon).", "Together these used 2453 vCPU-hours."]}}